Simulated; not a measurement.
{"formula": "Sr6CdZr(BO3)6", "space_group": "R-3", "property": "electronic permittivity and Born charges", "method": {"name": "HSE06 perturbation theory, with the ions held, on the structure from r²SCAN", "program": "dft", "known_error": "In our tests of HSE06 on 19 crystals without moments, the electronic permittivity was typically 2% from the measured one, and at worst 35% too low."}, "notes": ["The indices and the reflectance, at normal incidence, hold well below the gap and above the vibrations, and the polarisability is by Clausius and Mossotti's relation. A single permittivity is a mean over directions, and the single index and the reflectance follow from the mean electronic permittivity. The principal indices are listed lowest first, and the birefringence is their spread.", "Tensors have x along a and y in the plane of a and b, and a Born tensor is that of the atom at its site's listed position, with a row for each direction of the field. An element's sites are numbered in the structure's order.", "The structure's stability wasn't tested in HSE06.", "The remaining notes are on the crystal's structure and ground state.", "The gap in r²SCAN is typically 20 to 30% too narrow, by our tests."], "structure": {"cell": {"a": 12.232, "c": 9.343}, "sites": [["Sr", "18f", 0.0346, 0.4669, 0.3131], ["Cd", "3a", 0, 0, 0], ["Zr", "3b", 0, 0, 0.5], ["B", "18f", 0.0602, 0.1954, 0.2358], ["O", "18f", 0.0087, 0.265, 0.188], ["O", "18f", 0.0315, 0.8667, 0.1527], ["O", "18f", 0.0456, 0.1605, 0.381]], "relaxed_in": "r²SCAN", "starting_structure": "a calculated one from the Materials Cloud three-dimensional crystals database, as copied in the data set Massive Atomic Diversity"}, "values": {"electronic_permittivity": 3.03, "refractive_index": 1.74, "principal_refractive_indices": [1.729, 1.729, 1.767], "birefringence": 0.037, "reflectance_below_the_gap": 0.073, "electronic_polarisability_Å3_per_formula_unit": 38.9, "electronic_permittivity_tensor": [[2.99, 0, 0], [0, 2.99, 0], [0, 0, 3.12]], "born_charges_e": [{"site": "Sr", "mean": 2.51, "tensor": [[2.59, 0.25, 0.11], [0.2, 2.53, 0.05], [0.15, -0.07, 2.41]]}, {"site": "Cd", "mean": 2.4, "tensor": [[2.2, -0.11, 0], [0.11, 2.2, 0], [0, 0, 2.78]]}, {"site": "Zr", "mean": 5.05, "tensor": [[4.95, -0.01, 0], [0.01, 4.95, 0], [0, 0, 5.23]]}, {"site": "B", "mean": 2.13, "tensor": [[2.22, -0.81, -0.11], [-0.91, 1.42, -0.75], [-0.31, -0.52, 2.76]]}, {"site": "O1", "mean": -1.91, "tensor": [[-2.16, 0.43, -0.25], [0.59, -1.85, 0.33], [-0.26, 0.25, -1.71]]}, {"site": "O2", "mean": -1.88, "tensor": [[-1.9, -0.14, -0.16], [-0.2, -1.73, -0.21], [-0.3, -0.26, -2.0]]}, {"site": "O3", "mean": -2.1, "tensor": [[-1.49, 0.26, -0.19], [0.26, -2.03, 0.86], [-0.21, 1.03, -2.78]]}]}, "ground_state": {"method": "r²SCAN", "program": "dft", "energy_above_hull_meV_per_atom": 0, "magnetic_order": "none"}, "run_times": {"this_property": ["HSE06 single point (32 atoms, 2×2×2 k-mesh): 14 s on 16 vCPUs (Intel Xeon).", "HSE06 DFPT permittivity and Born charges with their ground state (32 atoms, 2×2×2 k-mesh, further k-points of its own for the field's response): 46 s on 16 vCPUs (AMD EPYC).", "Together these used 16 vCPU-minutes."]}}